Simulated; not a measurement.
{"formula": "KPrGeSe4", "space_group": "P2_1", "property": "piezoelectric response", "method": {"name": "r²SCAN+rVV10, from the Berry phases and stresses of strained cells, the Born charges and the vibrations at Γ, at 0 K, with the response to a field in r²SCAN", "program": "our DFT code", "known_error": "In our tests of r²SCAN on three crystals like wurtzite, d₃₃ was 2 to 20% from the measured one, and a soft crystal's coefficients, or those whose electrons' and atoms' parts largely cancel, can be much further off; none of those tests used our PAW files with 4f in the core."}, "notes": ["The coefficients are the independent ones of one domain, in Voigt's notation, with x along a and y in the plane of a and b. e is for a held strain, and d for a free crystal. Both change sign in the inverted crystal.", "The remaining notes are on the crystal's structure and ground state.", "Pr is calculated as trivalent, with its 4f electrons held in the core, so their moment and levels are left out. Its PAW file is pslibrary's, regenerated with an added f projector that was set by agreement with VASP.", "The gap in r²SCAN+rVV10 is usually too narrow, but the 4f levels that are left out, above all Pr's and Tb's, can really lie inside a wide gap, and make the real one narrower still."], "values": {"largest_longitudinal_e_C_per_m2": 0.43, "largest_longitudinal_d_pC_per_N": 8.4, "largest_shear_d_pC_per_N": 11.3, "size_of_hydrostatic_d_pC_per_N": 4.5, "largest_longitudinal_g_mV_m_per_N": 78.6, "largest_thickness_coupling_k2_percent": 3.1, "largest_shear_thickness_coupling_k2_percent": 1.6, "largest_clamped_film_e31f_C_per_m2": 0.17, "largest_harvesting_figure_GPa": 0.37, "e_C_per_m2": {"e14": -0.01, "e16": 0.03, "e21": -0.12, "e22": -0.43, "e23": 0.08, "e25": 0.0, "e34": 0.03, "e36": -0.03}, "d_pC_per_N": {"d14": -0.8, "d16": 2.1, "d21": -1.2, "d22": -8.4, "d23": 5.2, "d25": -1.3, "d34": 3.4, "d36": -2.2}, "elastic_constants_GPa": {"C11": 60.0, "C12": 14.5, "C13": 12.5, "C22": 54.6, "C23": 10.3, "C33": 35.6, "C44": 9.8, "C55": 13.7, "C66": 13.5, "C15": -8.3, "C25": 0.7, "C35": 2.0, "C46": 0.2}}, "structure": {"cell": {"a": 6.867, "b": 7.035, "c": 8.882, "beta": 107.89}, "sites": [["K", "2a", 0.2437, 0, 0.4376], ["Pr", "2a", 0.2695, 0.9951, 0.9459], ["Ge", "2a", 0.2819, 0.5256, 0.1847], ["Se", "2a", 0.0793, 0.5792, 0.921], ["Se", "2a", 0.0833, 0.5301, 0.3539], ["Se", "2a", 0.4687, 0.2681, 0.765], ["Se", "2a", 0.4884, 0.252, 0.2207]], "relaxed_in": "r²SCAN+rVV10", "starting_structure": "a measured one from the Crystallography Open Database"}, "ground_state": {"method": "r²SCAN+rVV10", "program": "our DFT code", "energy_above_hull_meV_per_atom": 0, "magnetic_order_without_4f_moments": "none"}, "notes_on_the_results": {"notes": ["The longitudinal e is largest in size along b, at −0.43 C/m². Of that, +0.15 comes from the electrons with the atoms held, and −0.58 from the atoms' shifts.", "A plate's most nearly longitudinal thickness vibration has a coupling k² of up to 3.1%, with the plate's normal along b. Along it, the static permittivity with the cell held is 11.7, and the stiffness against stretching is 55 GPa. A shear thickness vibration's k² is up to 1.6%, with the normal along (x, y, z) = (−0.11, 0.74, 0.67). Its motion is along (x, y, z) = (−0.14, −0.46, 0.88), with an e of 0.15 C/m² in size and a stiffness at zero field of 15.8 GPa. The static permittivity along that normal is 9.6.", "In a film that its substrate holds in the plane, the transverse coefficient e₃₁,f, which is the charge on its faces for a stretch in the plane, is up to 0.17 C/m² in size, with the film's normal along (x, y, z) = (−0.62, 0.48, 0.62). With that normal, e₃₁,f is −0.17 C/m² for a stretch along (x, y, z) = (0.48, 0.86, −0.19), against −0.01 for one across that. Of the −0.17, +0.09 comes from the electrons with the atoms held, and −0.26 from the atoms' shifts. The harvesting figure e₃₁,f²/ε is up to 0.37 GPa, with the normal along (x, y, z) = (−0.34, 0.40, 0.85), where e₃₁,f is 0.16 C/m² in size and the film's relative permittivity is 8.4.", "In size, the largest longitudinal d is 8.4 pC/N, along b. The largest voltage coefficient g of a plate with electrodes on its faces, which is d over the free crystal's permittivity, both along its normal, is 78.6 mV m/N, along b. The largest shear coefficient of any cut is 11.3 pC/N in size, with the field along (x, y, z) = (−0.06, 0.84, 0.54), and the shear in a plane that contains the field. The hydrostatic coefficient, which is the polarisation that an equal pressure on all sides gives, is 4.5 pC/N in size. For a field along the polar axis, in whichever sense gives the larger result, the least of the three principal strain coefficients is −5.2 pC/N."]}, "run_times": {"this_property": ["Our DFT code, r²SCAN+rVV10 finite-difference Γ-point phonons with their ground state (14 atoms, 36 k-points): 29 min on 16 vCPUs (Intel Xeon).", "Our DFT code, r²SCAN DFPT permittivity and Born charges with their ground state (14 atoms, 36 k-points, 432-point k-mesh for the field's response in a reduced basis): 7.6 min on 16 vCPUs (Intel Xeon).", "Our DFT code, r²SCAN+rVV10 single point with Berry-phase polarisation, 5 runs (14 atoms, 48 k-points): 86 to 97 s each on 4 vCPUs (Intel Xeon), summing to 7.4 min.", "Our DFT code, r²SCAN+rVV10 single point with Berry-phase polarisation, 4 runs (14 atoms, 48 k-points): 15 to 17 s each on 16 vCPUs (AMD EPYC), summing to 62 s.", "Together these used 11 vCPU-hours."]}}